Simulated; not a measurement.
{"formula": "Ag7TaS6", "space_group": "Pc", "property": "point defect", "of": {"defect": "interstitial H"}, "method": {"name": "r²SCAN supercell at one k-point, searched from several starting structures in PBEsol, corrected for its size, and set against HSE06's band edges", "program": "VASP 6.6.1, with our DFT code for the band edges and the permittivity, and pydefect 0.10.1 for the correction"}, "notes": ["Only its likeliest places were calculated, so a lower one may have been missed. Only the nearest neighbours are listed, so longer bonds may be left out.", "The remaining notes are on the crystal's structure and ground state.", "r²SCAN puts Cu's and Ag's filled d levels too high, so such a compound's gap is typically 0.6 to 1.1 eV too narrow, and can close."], "caution": "Some of these results are doubtful; see the notes after them.", "structure": {"cell": {"a": 7.75, "b": 7.264, "c": 13.249, "beta": 126.58}, "sites": [["Ag", "2a", 0, 0.0147, 0], ["Ag", "2a", 0.0302, 0.4277, 0.9606], ["Ag", "2a", 0.2802, 0.4695, 0.7588], ["Ag", "2a", 0.4436, 0.1406, 0.9361], ["Ag", "2a", 0.6183, 0.2134, 0.7972], ["Ag", "2a", 0.8293, 0.344, 0.5662], ["Ag", "2a", 0.9599, 0.0347, 0.1987], ["Ta", "2a", 0.5727, 0.2479, 0.2615], ["S", "2a", 0.4624, 0.2341, 0.3892], ["S", "2a", 0.4212, 0.0115, 0.1198], ["S", "2a", 0.443, 0.4931, 0.6381], ["S", "2a", 0.8188, 0.273, 0.0325], ["S", "2a", 0.9391, 0.2471, 0.3629], ["S", "2a", 1.0669, 0.2691, 0.7964]], "relaxed_in": "r²SCAN", "starting_structure": "a measured one from the Crystallography Open Database"}, "values": {"stable_charges": null, "transition_levels": null, "formation_energy_with_fermi_level_at_valence_band_top_eV": null, "formation_energy_with_fermi_level_in_mid_gap_eV": null}, "ground_state": {"method": "r²SCAN", "program": "our DFT code", "energy_above_hull_meV_per_atom": 8, "magnetic_order": "none"}, "notes_on_the_results": {"notes": ["Charges from +1 to −1 were calculated, in a supercell of 56 atoms whose images lie 10.6 Å apart. There, at one mean-value k-point, away from Γ, VASP relaxed twelve defect structures with PBEsol, and then, with r²SCAN, the best at each charge that the defect held. A relaxation stops, often at its first step in the second functional, once it is predicted to gain under 4 meV more in the first or 8 meV in the second, and that gain is counted. One that runs out of steps may have up to 50 meV left. The size correction (after Kumagai and Oba) uses a static permittivity taken as 12.2 to 17.5 by axis. In our DFT code's perturbation theory with r²SCAN a polar vibration is too near zero in frequency to fix the permittivity, and that vibration is taken as real and very soft.", "The band edges are HSE06's, by our DFT code, 1.7 eV apart. Aligned by the mean electrostatic potential, HSE06's valence-band top lies 0.45 eV below r²SCAN's, and its conduction-band bottom 0.15 eV above r²SCAN's, whose gap is 1.09 eV with the supercell's settings. These values leave out spin–orbit coupling, which hardly changes the ground state's gap. Unless it is said below, a deep level stays put while those edges move, so its depth changes by that edge's shift.", "The defect's levels aren't settled, since at a charge of +1 the whole cell rearranged. Started from the same rearrangement, the perfect supercell gains nothing that matters in PBEsol, so the rearrangement is the defect's own, and reaches too far for this cell.", "The study goes on without counting those runs of the defect, so none of the numbers below is settled. As the Fermi level rises through the gap, the defect's charge goes from +1 to −1. (+1/−1) lies 1.37 eV above the valence-band top and 0.32 eV below the conduction-band bottom. It takes more than one electron at once (negative U), and there the charge 0 lies 0.30 eV higher by a hydrogen-like estimate. A missing state could only deepen the acceptor level.", "At a charge of +1, it has 1 S at 1.37 Å, and one Ag atom has moved 0.8 Å away from it. At a charge of −1, it has 1 Ta at 1.82 Å and 1 Ag at 1.98 Å, and one Ag atom has moved 0.8 Å away from it.", "Formation energy, not settled: 1.34 eV with the Fermi level in mid-gap (0.49 eV at the valence-band top and 1.54 eV at the conduction-band bottom), under the conditions of growth that favour the defect most, with a chemical potential, counted from the element at 0 K, of −0.71 eV for H, in equilibrium with H₂ gas at 1000 K and 1 bar. Steam and other gaseous compounds are counted only as solids at 0 K, so in a crystal that hydrogen reduces easily the true energy is higher. From H₂ gas at 1000 K and 1 bar, whatever else that would form, H⁺ costs 0.49 eV with the Fermi level at the valence-band top.", "At a charge of +1 and −1 at least one starting structure didn't settle, or rearranged the whole cell, and is left out.", "These further numbers aren't settled. Another state at a charge of +1 isn't counted, since the whole cell rearranged. If it is counted, then by r²SCAN's own states, at +1, 0 and −1, (+1/−1) lies 0.11 eV below the conduction-band bottom. The formation energy in mid-gap is then 0.91 eV, under the conditions of growth that favour the defect most. From H₂ gas at 1000 K and 1 bar, the state at a charge of +1 in which the whole cell rearranged costs 0.07 eV with the Fermi level at the valence-band top.", "The remaining notes are on the crystal's structure and ground state.", "The crystal's relaxation moved far from the starting structure.", "Learned potentials relaxed some other structures of this formula and put them higher, and DFT didn't calculate them, so one may still be lower."], "on_the_method": {"known_error": "This sort of defect wasn't checked systematically, but donors' levels deeper than 0.1 eV were 0.4 eV from measured ones on average, and anion vacancies' 0.6 eV; formation energies were 0.5 eV off for Schottky and Frenkel pairs, nearly all in halides, and a like calculation of neutral oxygen vacancies was 0.8 eV off."}}, "run_times": {"this_property": ["Our DFT code, r²SCAN single point (28 atoms, 18 k-points): 32 s on 4 vCPUs (AMD EPYC).", "Our DFT code, HSE06 single point with band energies (28 atoms, 24 k-points, bands at 3 k-points): 7.0 min on 32 vCPUs (AMD EPYC).", "Our DFT code, r²SCAN single point with band energies (28 atoms, 32 k-points, bands at 4 k-points): 16 s on 16 vCPUs (AMD EPYC).", "Our DFT code, r²SCAN DFPT Γ-point phonons, permittivity and Born charges with their ground state (28 atoms, 36 k-points, further k-points of its own for the field's response): 8.7 min on 16 vCPUs (AMD EPYC).", "Our DFT code, r²SCAN DFPT Γ-point phonons with their ground state (28 atoms, 150 k-points): 22 min on 16 vCPUs (AMD EPYC).", "pydefect, finite-size charge corrections, 13 runs: 2 to 4 s each on 4 vCPUs (AMD EPYC), summing to 46 s.", "Its runs, timed or not, include those on the perfect crystal, and any on an element, but not those behind its hull of competing phases."]}}